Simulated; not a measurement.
{"formula": "Cu2HgGeS4", "space_group": "I-42m", "property": "point defect", "of": {"defect": "Cu on Ge's site"}, "method": {"name": "HSE06 supercell at one k-point, with the atoms held where r²SCAN left them after a search in PBEsol, and corrected for its size", "program": "VASP 6.6.1, with our DFT code for the band gap and the permittivities, and pydefect 0.10.1 for the correction", "known_error": "This sort of defect wasn't checked systematically, but donors' levels deeper than 0.1 eV were 0.3 eV from measured ones on average, and anion vacancies' 0.5 eV."}, "notes": ["Charges from +3 to −3 were calculated, in a supercell of 48 atoms whose images lie 10.2 Å apart. There, at one mean-value k-point, away from Γ, VASP relaxed 20 defect structures with PBEsol, and then, with r²SCAN, the best at each charge that the defect held. A relaxation stops, often at its first step in the second functional, once it is predicted to gain under 4 meV more in the first or 8 meV in the second, and that gain is counted. One that runs out of steps may have up to 50 meV left. The size correction (after Kumagai and Oba) uses a static permittivity of 12.3 to 15.0 by axis, from our DFT code's perturbation theory with r²SCAN. That functional gives this crystal a direct gap of only 0.31 eV, so the permittivity is a rough one, from a coarse k-mesh that avoids the points of high symmetry.", "Only the nearest neighbours are listed, so longer bonds may be left out.", "The remaining notes are on the crystal's structure and ground state.", "The ground state's two gaps alone don't show whether spin–orbit coupling has inverted the bands.", "r²SCAN puts Cu's and Ag's filled d levels too high, so such a compound's gap is typically 0.6 to 1.1 eV too narrow, and can close."], "caution": "Some of these results are doubtful; see the notes after them.", "structure": {"cell": {"a": 5.507, "c": 10.492}, "sites": [["Cu", "4d", 0, 0.5, 0.25], ["Hg", "2a", 0, 0, 0], ["Ge", "2b", 0, 0, 0.5], ["S", "8i", 0.2251, 0.2251, 0.365]], "relaxed_in": "r²SCAN", "starting_structure": "a measured one from the Crystallography Open Database"}, "values": {"host_band_gap_eV": 1.08, "further_charges_may_be_stable": true}, "ground_state": {"method": "r²SCAN", "program": "our DFT code", "energy_above_hull_meV_per_atom": 0, "magnetic_order": "none"}, "notes_on_the_results": {"notes": ["VASP then ran HSE06 on four of the defect's structures and on the perfect cell, with the atoms held. Those are the states that were stable in r²SCAN or might become so, and the hybrid hasn't tested any other charge. The valence-band top is the perfect cell's highest level, moved by r²SCAN's step from its k-point to the true top, and the gap of 1.1 eV is HSE06's by our DFT code. These values leave out spin–orbit coupling, which narrows the ground state's gap by 0.03 eV.", "As the Fermi level rises through the gap, the defect's charge goes from 0 to −1, then −2. (0/−1) lies 0.45 eV above the valence-band top and 0.63 eV below the conduction-band bottom. (−1/−2) lies 0.64 eV above the valence-band top and 0.44 eV below the conduction-band bottom. No positive state was found to be stable in the gap (though +1 misses by under 0.01 eV).", "Counting from the valence-band top, the study from r²SCAN's energies, in the same gap, has (0/−1) at 0.80 eV; (−1/−2) at 1.08 eV. Not all of that study's levels are settled.", "At a charge of −2, with one unpaired electron and 39% of the atoms' spin on one Cu, it has 4 S at 2.26 Å, where Ge had 4 S at 2.25 Å. At a charge of −1, it has 4 S at 2.26 Å, where Ge had 4 S at 2.25 Å. At a charge of 0, with one unpaired electron and 44% of the atoms' spin on two Cu and one S, it has 4 S at 2.25 Å, where Ge had 4 S at 2.25 Å.", "Where Cu has a partly filled d or f shell, its levels are less sure, since its structures and spins are r²SCAN's, and a hybrid too can misplace such a shell. Not every starting structure settled in the search for a distortion that traps a hole at a charge of −1, so a lower state at a charge of 0 may have been missed.", "The closed shell at a charge of −3 didn't come out stable, but may be, since in r²SCAN the size correction and the valence-band top's move to HSE06's come to over two thirds of its level's height.", "The charge −1 is stable by only 0.10 eV, which is within this method's error, so it may not be stable at all."]}, "run_times": {"this_property": ["Our DFT code, HSE06 single point with band energies (8 atoms, 5×5×5 k-mesh, bands at 2 k-points): 45 s on 16 vCPUs (AMD EPYC).", "Our DFT code, r²SCAN single point with band energies (8 atoms, 147 k-points, bands at 4 k-points): 6 s on 4 vCPUs (AMD EPYC).", "Our DFT code, r²SCAN DFPT permittivity and Born charges with their ground state (8 atoms, 75 k-points): 5.3 min on 4 vCPUs (AMD EPYC).", "Our DFT code, r²SCAN DFPT Γ-point phonons with their ground state (8 atoms, 75 k-points): 6.4 min on 16 vCPUs (AMD EPYC).", "pydefect, finite-size charge corrections, 26 runs: 2 to 4 s each on 4 vCPUs (Intel Xeon), summing to 55 s.", "Its runs, timed or not, include those on the perfect crystal, and the semilocal search for the defect's structures."]}}